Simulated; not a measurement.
{"formula": "Na2ZnRh2O6", "space_group": "C2/m", "property": "relaxed structure and formation energy", "method": {"name": "r²SCAN", "program": "dft", "known_error": "On oxides and halides in our tests, it missed measured formation enthalpies by 0.07 eV per atom and volumes by 1% on average. Its competing phases and elements may have used any of our builds. Put on one zero, their energies agreed within 0.13 meV per atom in nine of ten, but about one magnetic run in fifty ended in another state."}, "notes": ["A learned potential took the relaxation's first steps, and DFT finished it. No distortion of lower symmetry was looked for, except any that an order of spins or orbitals brings, so the crystal may be unstable against one.", "The hull is built from a list of measured and predicted phases of these elements, in the same method. Most of those were relaxed by a learned potential and then loosely by DFT, which in a few left the potential's cell as it was.", "In our tests the cohesive energies of 22 transition metals missed by 0.4 eV per atom on average, and a compound carries its elements' errors in proportion.", "A label such as O1 counts that element's sites, in the structure's order.", "The formation energy is relative to bcc Na, hcp Zn, fcc Rh and O₂ molecules.", "Our list of phases has no other structure of this formula, so none was compared.", "The calculation leaves out spin–orbit coupling, which is strong on Rh, and can change or remove the moments, and with them the order and any gap.", "r²SCAN can choose the wrong magnetic order, or give one to a crystal that really has none."], "caution": "Some of these results are doubtful; see the notes after them.", "values": {"formation_energy_eV_per_atom": -1.287, "energy_above_hull_meV_per_atom": 39, "cohesive_energy_eV_per_atom": 4.16, "band_gap_eV": 0.11, "gap_is_direct": true, "least_direct_gap_eV": 0.11, "density_g_per_cm3": 5.29, "volume_Å3_per_atom": 11.79, "magnetic_order": "ferromagnetic", "kind_of_order_is_decided_in_this_method": false, "net_moment_μB_per_formula_unit": 2.0, "dimensions_of_bonding": 3, "is_polar": false, "nearest_neighbours_Å": {"Rh–O": 1.96, "Zn–O": 1.98, "Na–O": 2.35}, "neighbours": {"Na": "6 O (2 at 2.35, 2 at 2.38 and 2 at 2.42 Å) [NaO₆ octahedron, angles 75 to 105°]", "Zn": "6 O (2 at 1.98 and 4 at 2.16 Å) [ZnO₆ octahedron, angles 80 to 100°]", "Rh": "6 O (2 at 1.96, 2 at 2.04 and 2 at 2.05 Å) [RhO₆ octahedron, angles 81 to 100°]", "O1": "1 Zn at 1.98 Å, 2 Rh at 2.05 Å and 2 Na at 2.42 Å", "O2": "2 Rh at 1.96 and 2.04 Å, 1 Zn at 2.16 Å and 2 Na at 2.35 and 2.38 Å"}, "shortest_distances_of_other_pairs_Å": {"Na–Na": 2.96, "Zn–Rh": 3.04, "Rh–Rh": 3.04, "Na–Zn": 3.18, "Na–Rh": 3.21}, "lowest_mixture_of_other_formulas": [{"formula": "Na2RhO3", "space_group": "C2/m", "share_of_atoms": 0.545, "formation_energy_eV_per_atom": -1.408, "structure_is_by_analogy": true}, {"formula": "RhO2", "space_group": "P4_2/mnm", "share_of_atoms": 0.273, "formation_energy_eV_per_atom": -0.956, "structure_is_from": "the Materials Project"}, {"formula": "ZnO", "space_group": "P6_3mc", "share_of_atoms": 0.182, "formation_energy_eV_per_atom": -1.636, "structure_is_from": "the Materials Project"}], "energy_above_that_mixture_meV_per_atom": 39}, "structure": {"cell": {"a": 5.284, "b": 9.147, "c": 5.621, "beta": 107.31}, "sites": [["Na", "4g", 0, 0.162, 0], ["Zn", "2c", 0, 0, 0.5], ["Rh", "4h", 0, 0.3322, 0.5], ["O", "4i", 0.267, 0, 0.3152], ["O", "8j", 0.232, 0.181, 0.6967]], "relaxed_in": "r²SCAN", "before_relaxation": {"source": "a calculated one from the Alexandria database", "space_group": "C2/m", "cell": {"a": 5.33, "b": 9.379, "c": 5.695, "beta": 107.44}, "sites": [["Na", "4g", 0, 0.1629, 0], ["Zn", "2c", 0, 0, 0.5], ["Rh", "4h", 0, 0.3351, 0.5], ["O", "4i", 0.2785, 0, 0.3085], ["O", "8j", 0.2334, 0.1792, 0.6932]]}}, "notes_on_the_results": {"notes": ["Another state ties with parallel spins, which are shown by convention.", "Through its 6 O, Na shares edges with 3 Na, 2 Zn and 4 Rh, and corners with 2 Zn and 4 Rh. Through its 6 O, Zn shares edges with 4 Na and 6 Rh, and corners with 4 Na. Through its 6 O, Rh shares edges with 4 Na, 3 Zn and 3 Rh, and corners with 4 Na.", "The magnetic order is undecided, since the lowest states are too close to rank with confidence.", "The gap depends on the order: in r²SCAN and on the same k-points, another state, with opposed spins and no net moment, has a gap that is 0.10 eV wider.", "The band gap is direct, at the zone-boundary point k = (0, 1, 0). Both edges of the gap belong to the minority spin. The conduction bands are as low at the zone-boundary point k = (0.5, 0.5, −0.5), to within 0.01 eV. Here k is in the reciprocal axes of the conventional cell.", "Without a U, the gap in r²SCAN of a compound with moments on an open d shell can be several times too narrow."]}, "run_times": {"relaxation_and_ground_state": ["The learned potential PET-MAD, first guess at the structure, which DFT may not use (11 atoms): 16 s on 4 vCPUs (AMD EPYC).", "r²SCAN single point, 9 runs (11 atoms): from 9 s (100 k-points, light settings) to 22 s (100 k-points, spin-polarised, light settings) on 4 vCPUs (Intel Xeon), summing to 2.4 min.", "r²SCAN single point, 14 runs (spin-polarised): from 5 s (22 atoms, 50 k-points, light settings) to 33 s (22 atoms, 144 k-points) on 16 vCPUs, summing to 2.8 min.", "r²SCAN relaxation, 2 runs (spin-polarised): 23 s (11 atoms, 288 k-points, 12 steps) and 41 s (22 atoms, 80 k-points, 8 steps) on 16 vCPUs.", "r²SCAN single point with band energies, 2 runs (11 atoms, 288 k-points, spin-polarised): 15 s (bands at 13 k-points) and 25 s (bands at 273 k-points) on 16 vCPUs (Intel Xeon).", "Together these used 84 vCPU-minutes."]}}